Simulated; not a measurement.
{"formula": "RbLi2(IO3)3", "space_group": "P2_1/c", "property": "spin–orbit splittings at the band edges", "method": {"name": "r²SCAN with spin–orbit coupling", "program": "dft", "known_error": "In our tests on 11 semiconductors with no atom heavier than tellurium, r²SCAN's split-off energies were typically 5% under the measured ones (in Carrier and Wei, arXiv:cond-mat/0403409), while its gaps are usually too narrow, and its spin splittings have had only one test against measurement (Sakano et al., arXiv:1205.3005)."}, "notes": ["The bands, and so the gap, were made self-consistent with spin–orbit coupling, with no atom moved.", "The crystal has an inversion, which with time reversal keeps every level twofold, so no band's spins are split.", "Coordinates of k are in the reciprocal axes of the conventional cell.", "The remaining notes are on the crystal's structure and ground state.", "The gap in r²SCAN is typically 20 to 30% too narrow, by our tests."], "structure": {"cell": {"a": 8.342, "b": 11.11, "c": 11.289, "beta": 111.61}, "sites": [["Rb", "4e", 0.2099, 0.0433, 0.1604], ["Li", "4e", 0.1281, 0.2156, 0.8614], ["Li", "4e", 0.4843, 0.7113, 0.6501], ["I", "4e", 0.0887, 0.68, 0.9531], ["I", "4e", 0.2764, 0.5558, 0.3235], ["I", "4e", 0.4144, 0.1307, 0.5642], ["O", "4e", 0.0311, 0.7374, 0.3034], ["O", "4e", 0.0979, 0.2243, 0.5111], ["O", "4e", 0.1535, 0.5398, 0.1544], ["O", "4e", 0.1515, 0.0431, 0.8835], ["O", "4e", 0.2418, 0.7129, 0.5525], ["O", "4e", 0.3599, 0.2062, 0.4115], ["O", "4e", 0.3681, 0.58, 0.9123], ["O", "4e", 0.4563, 0.0413, 0.833], ["O", "4e", 0.4702, 0.2423, 0.1727]], "relaxed_in": "r²SCAN", "starting_structure": "a measured one from the Crystallography Open Database"}, "values": {"r²SCAN_gap_without_the_coupling_eV": 4.33, "r²SCAN_gap_with_the_coupling_eV": 4.26, "valence_top_at": "near k = (0.5, 0.29, −0.17)", "conduction_bottom_at": "near k = (0.08, 0.33, 0.17)", "valence_spin_splitting_meV": 0, "valence_spin_splitting_coefficient_α_eV_Å": 0, "conduction_spin_splitting_meV": 0, "conduction_spin_splitting_coefficient_α_eV_Å": 0}, "ground_state": {"method": "r²SCAN", "program": "dft", "energy_above_hull_meV_per_atom": 0, "magnetic_order": "none"}, "notes_on_the_results": {"notes": ["Without the coupling, neither edge is a threefold level that lies clear of the other bands, so no split-off energy is given."]}, "run_times": {"this_property": ["r²SCAN+SOC single point with band energies (60 atoms, 12 k-points, with a search for the band edges over many further k-points): 72 s on 16 vCPUs (Intel Xeon)."]}}